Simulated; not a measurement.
{"formula": "Li2YNpS4", "space_group": "P2/m", "property": "magnetic ground state among collinear orders", "method": {"name": "r²SCAN", "program": "dft", "known_error": "On compounds of Ce, Yb and the actinides in our tests, it told rightly whether a magnet has a net moment or is an antiferromagnet in 29 of 41, and gave moments to 30 of 43 that have no magnetic order."}, "notes": ["The moments are spins alone, and a site's is that within a sphere whose radius is about 0.4 of its atom's shortest bond.", "The values with spin–orbit coupling rest on a further run, with no atom moved and the spins started along c. All the others leave it out. A small change in an actinide's spin doesn't show that the coupling matters little.", "A partly filled 5f shell has several states in r²SCAN, and a calculation can end in one that is up to 0.1 eV per atom above the lowest, with another gap and another ranking of the magnetic orders.", "The moments on neptunium are the spins alone, without the orbital moment, which opposes the spin and is usually as large or larger. The real moments on neptunium, and their order, may be quite different, or they may vanish.", "r²SCAN puts the filled 5f levels of neptunium too high and the empty ones too low, so the real gap may be much wider than r²SCAN's.", "With spin–orbit coupling a gap in r²SCAN is usually too narrow, so it needn't be nearer the real one than the gap without."], "values": {"magnetic_order": "antiferromagnetic", "kind_of_order_is_decided_in_this_method": null, "net_moment_μB_per_formula_unit": 0.0, "site_moments_μB": {"Np": [3.61, -3.61]}, "with_spin_orbit": {"sizes_of_spin_moments_μB": {"Np": 3.45}}, "without_it_on_the_same_k_points": {"sizes_of_spin_moments_μB": {"Np": 3.61}}, "list_of_orders": null}, "structure": {"cell": {"a": 6.596, "b": 3.971, "c": 6.882, "beta": 110.34}, "sites": [["Li", "1a", 0, 0, 0], ["Li", "1f", 0, 0.5, 0.5], ["Y", "1e", 0.5, 0.5, 0], ["Np", "1g", 0.5, 0, 0.5], ["S", "2m", 0.2488, 0, 0.7553], ["S", "2n", 0.2466, 0.5, 0.2426]], "relaxed_in": "r²SCAN", "starting_structure": "a calculated one from the Alexandria database"}, "ground_state": {"method": "r²SCAN", "program": "dft", "energy_above_hull_meV_per_atom": 22}, "notes_on_the_results": {"notes": ["Spins are opposed in all of the Np–Np pairs at 3.97 Å. The spins form alternating (110) layers, 3.3 Å apart.", "This is the lowest state found from eight collinear starts. Relaxing this order promised next to no gain, so its structure is the one to which the parallel start relaxed.", "The runs that ranked the magnetic orders may have filled the f orbitals differently, so their differences in energy aren't given. Another order may be as low or lower, so the one that is given isn't established.", "A run with spin–orbit coupling can settle in several states, so it was started both afresh and from the saved density of a run without the coupling. The two ended 4 meV per Np atom apart, which is too close to rank. The values with the coupling are those of the start from the density, and the fresh start had a gap of 0.65 eV. These starts can't rule out a still lower state. Each run that read the density was on the DFT code, and its time includes a repeat of the run that saved it."]}}